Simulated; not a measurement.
{"formula": "CaAl2SiN4", "space_group": "Pmn2_1", "property": "large polarons", "method": {"name": "r²SCAN, by Fröhlich's model and Feynman's solution of it, from the band masses, the Born charges and the vibrations at Γ", "program": "dft", "known_error": "In our tests on six simple semiconductors and halides, the electrons' coupling lay within 20% of the value that follows from measurements in five (listed by Devreese, arXiv:cond-mat/0004497) and was half of it in CuCl (whose measured phonon we took from memory), and holes, edges of d or f bands and compounds of Pb, Bi or Po weren't tested."}, "notes": ["Masses are in electron masses, at the polar phonons' energy from each band edge, and α is the Fröhlich coupling. The model leaves out short-range forces, which can trap a carrier whatever its α.", "Here k is in the reciprocal vectors of the cell that is given.", "The remaining notes are on the crystal's structure and ground state.", "The gap in r²SCAN is typically 20 to 30% too narrow, by our tests."], "structure": {"cell": {"a": 6.695, "b": 5.359, "c": 5.097}, "sites": [["Ca", "2a", 0, 0.17, 0], ["Al", "4b", 0.2487, 0.3364, 0.4801], ["Si", "2a", 0, 0.8059, 0.4777], ["N", "2a", 0, 0.1369, 0.5259], ["N", "2a", 0, 0.7546, 0.1369], ["N", "4b", 0.2034, 0.656, 0.6167]], "relaxed_in": "r²SCAN", "starting_structure": "a calculated one from the Alexandria database"}, "values": {"electron_frohlich_coupling": 0.947, "electron_polaron_binding_meV": 92, "electron_polaron_mass_m_e": 0.51, "hole_frohlich_coupling": 3.17, "hole_polaron_binding_meV": null, "hole_polaron_mass_m_e": null, "mean_longitudinal_polar_phonon_meV": 95}, "ground_state": {"method": "r²SCAN", "program": "dft", "energy_above_hull_meV_per_atom": 91, "magnetic_order": "none"}, "notes_on_the_results": {"notes": ["ε∞ is 4.43 and ε₀ is 9.31, and 1/ε∞ − 1/ε₀, as a mean over directions, is 0.119. The longitudinal polar modes that screen most lie between 60 and 120 meV.", "Electrons, at Γ: the conductivity mass is 0.43, and α uses ⟨√m⟩² = 0.43. Summed over the polar modes, α is 0.95, and with a mean phonon of 95 meV the length √(ħ/2mω) is 9.6 Å. The polaron is bound by 91.6 meV, and its mass is 0.51.", "Holes, at a point near k = (0, 0.5, 0.17): the conductivity mass is 4.5, and α uses ⟨√m⟩² = 4.8. Summed over the polar modes, α is 3.17, and with a mean phonon of 95 meV the length √(ħ/2mω) is 2.9 Å. The polaron is bound by 316 meV, and its mass is 9.6. By direction and band, the masses run from about 2.5 to 7.8 or more, so one mass stands for them only roughly. The polaron's binding and mass count as no value, and α is rough, since the length is too short for a model that treats the crystal as a continuum."]}, "run_times": {"this_property": ["r²SCAN DFPT Γ-point phonons, permittivity and Born charges with their ground state (16 atoms, 54 k-points, further k-points of its own for the field's response): 33 s on 16 vCPUs (Intel Xeon).", "r²SCAN single point with band energies, 2 runs (16 atoms, 54 k-points): 13 s (bands at 1 k-point) and 29 s (bands at 56 k-points) on 4 vCPUs (Intel Xeon).", "r²SCAN single point with band energies (16 atoms, 54 k-points, bands at 106 k-points): 15 s on 16 vCPUs (Intel Xeon).", "Together these used 16 vCPU-minutes."]}}